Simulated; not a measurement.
{"formula": "Hf2CrPt", "space_group": "P4/mmm", "property": "magnetic moments under pressure", "method": {"name": "r²SCAN, from cells of slightly less and more volume with the shape and atoms relaxed, at 0 K", "program": "dft", "known_error": "In our tests of r²SCAN on three strongly magnetic metals, the net moment's fall with pressure was within 12% of the measured one in two of them, but three times too small in YFe₂, and in 29 crystals whose d ln m/d ln V was 1 or more, another meta-GGA found no magnetic order in half, and typically differed by a factor of two in the rest."}, "notes": ["The values leave out spin–orbit coupling.", "The remaining notes are on the crystal's structure and ground state.", "r²SCAN puts the magnetic metals Cr, Fe and Co too low in energy beside many of their compounds, so one that has been made can seem unstable, most of all where that element is among its competing phases.", "r²SCAN can give a metal moments that are too large, or that the real one lacks, and can choose the wrong order."], "structure": {"cell": {"a": 3.28, "c": 6.412}, "sites": [["Hf", "2g", 0, 0, 0.2409], ["Cr", "1c", 0.5, 0.5, 0], ["Pt", "1d", 0.5, 0.5, 0.5]], "relaxed_in": "r²SCAN", "starting_structure": "a calculated one from the Alexandria database"}, "values": {"log_moment_slope_with_log_volume": 4.09, "hydrostatic_bulk_modulus_GPa": 164}, "ground_state": {"method": "r²SCAN", "program": "dft", "energy_above_hull_meV_per_atom": 126, "magnetic_order": "ferromagnetic"}, "notes_on_the_results": {"notes": ["With 2% less and more volume (steps of 0.02 in ln V), and the shape and atoms relaxed, in the same magnetic order, the pressure changes by +3.43 and −3.11 GPa, which is a bulk modulus of 164 GPa. Each 1% of volume changes a by 0.33% and c by 0.34%.", "The integral of the spin density's size, which is 0.45 μB per atom, changes by −7.67% when squeezed and by +8.69% when stretched, so d ln m/d ln V is 4.09. The net moment changes by −0.032 and +0.038 μB per formula unit."]}, "run_times": {"this_property": ["r²SCAN relaxation in a fixed cell, 5 runs (4 atoms, 3,072 k-points, spin-polarised): from 16 s (1 step) to 36 s (2 steps) on 16 vCPUs (Intel Xeon), summing to 2.3 min."]}}